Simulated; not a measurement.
{"formula": "Ca2GeO4", "space_group": "Fddd", "property": "large polarons", "method": {"name": "r²SCAN, by Fröhlich's model and Feynman's solution of it, from the band masses, the Born charges and the vibrations at Γ", "program": "dft", "known_error": "In our tests on six simple semiconductors and halides, the electrons' coupling lay within 20% of the value that follows from measurements in five (listed by Devreese, arXiv:cond-mat/0004497) and was half of it in CuCl (whose measured phonon we took from memory), and holes, edges of d or f bands and compounds of Pb, Bi or Po weren't tested."}, "notes": ["Masses are in electron masses, at the polar phonons' energy from each band edge, and α is the Fröhlich coupling. The model leaves out short-range forces, which can trap a carrier whatever its α.", "Here k is in the reciprocal vectors of the cell that is given.", "The remaining notes are on the crystal's structure and ground state.", "The gap in r²SCAN is typically 20 to 30% too narrow, by our tests."], "values": {"electron_frohlich_coupling": 2.02, "electron_polaron_binding_meV": 133, "electron_polaron_mass_m_e": 0.66, "hole_frohlich_coupling": 4.18, "hole_polaron_binding_meV": 284, "hole_polaron_mass_m_e": 6.1, "mean_longitudinal_polar_phonon_meV": 64}, "structure": {"origin_choice": 2, "cell": {"a": 6.308, "b": 10.105, "c": 12.242}, "sites": [["Ca", "16f", 0.125, 0.4371, 0.125], ["Ge", "8a", 0.125, 0.125, 0.125], ["O", "32h", 0.0371, 0.2629, 0.447]], "relaxed_in": "r²SCAN", "starting_structure": "a calculated one from the Alexandria database"}, "ground_state": {"method": "r²SCAN", "program": "dft", "energy_above_hull_meV_per_atom": 26, "magnetic_order": "none"}, "notes_on_the_results": {"notes": ["ε∞ is 3.11 and ε₀ is 8.74, and 1/ε∞ − 1/ε₀, as a mean over directions, is 0.206. The longitudinal polar modes that screen most lie between 35 and 97 meV.", "Electrons, at Γ: the conductivity mass is 0.44, and α uses ⟨√m⟩² = 0.44. Summed over the polar modes, α is 2.02, and with a mean phonon of 64 meV the length √(ħ/2mω) is 11.7 Å. The polaron is bound by 133 meV, and its mass is 0.66.", "Holes, at a point near k = (0, 0.52, 0): the conductivity mass is 2.2, and α uses ⟨√m⟩² = 1.9. Summed over the polar modes, α is 4.18, and with a mean phonon of 64 meV the length √(ħ/2mω) is 5.6 Å. The polaron is bound by 284 meV, and its mass is 6.1. So heavy a carrier, with so short a length, may really be a small polaron, which this model doesn't describe. Another valley at a point near k = (0.6, 0, 0.01), 0.09 eV further from the gap, is left out.", "Each band within 0.12 eV of an edge is calculated out to 0.4 Å⁻¹ from it, and interpolated smoothly between the calculated directions. The conductivity mass is from the carriers' mean squared speed in those bands, by Boltzmann's weights. Their kT is set to two fifths of the phonons' energy, so that a parabolic band's current would be carried at that energy.", "For the coupling and the range of masses, a band is taken as a parabola in each direction, which understates α and the polaron's mass where it flattens further out. Where it doesn't reach the phonons' energy, the parabola is fitted where it comes nearest to that, and is rough. In the coupling, a split-off band counts by its Boltzmann factor at 300 K, or is left out if it's over 0.04 eV away and flat in some direction. A polaron's mass is the conductivity mass times the factor that Feynman's whole solution gives for the ellipsoid that best fits its band.", "The remaining notes are on the crystal's structure and ground state.", "The crystal lies 26 meV per atom above another structure of this formula, a measured one (COD 2104154) in space group Pnma."]}, "run_times": {"this_property": ["r²SCAN DFPT Γ-point phonons, permittivity and Born charges with their ground state (14 atoms, 48 k-points, further k-points of its own for the field's response): 20 s on 16 vCPUs (AMD EPYC).", "r²SCAN single point with band energies, 4 runs (14 atoms, 48 k-points): from 8 s (bands at 11 k-points) to 15 s (bands at 56 k-points) on 4 vCPUs (AMD EPYC), summing to 41 s.", "r²SCAN single point with band energies (14 atoms, 48 k-points, bands at 98 k-points): 10 s on 16 vCPUs (AMD EPYC).", "r²SCAN single point with band energies (14 atoms, 48 k-points, bands at 11 k-points): 7 s on 4 vCPUs (Intel Xeon).", "Together these used 11 vCPU-minutes."]}}